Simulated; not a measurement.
{"formula": "Sc2Mo3O12", "space_group": "Pbcn", "property": "point defect", "of": {"defect": "O vacancy", "site": ["O", "8d", 0.2386, 0.3226, 0.4859]}, "method": {"name": "HSE06 supercell at one k-point, with the atoms held where r²SCAN left them after a search in PBEsol, and corrected for its size", "program": "VASP 6.6.1, with our DFT code for the band gap and the permittivities, and pydefect 0.10.1 for the correction", "known_error": "Seven anion vacancies' levels were 0.5 eV from measured ones on average."}, "notes": ["Charges from +2 to 0 were calculated, in a supercell of 68 atoms whose images lie 9.6 Å apart. There, at one mean-value k-point, away from Γ, VASP relaxed ten defect structures with PBEsol, and then, with r²SCAN, the best at each charge that the defect held. A relaxation stops, often at its first step in the second functional, once it is predicted to gain under 4 meV more in the first or 8 meV in the second, and that gain is counted. One that runs out of steps may have up to 50 meV left. The size correction (after Kumagai and Oba) uses a static permittivity of 8.4 to 9.1 by axis. Of three sites it is on the one that is lowest at a charge of +2, by 0.29 and 0.60 eV in PBEsol. Its other charges were started only there, and on another site its levels may differ. Of the six sites that O has, only three were calculated.", "In such a compound of Mo, HSE06's gap may be too wide as well as too narrow, and the levels' depths err with it.", "The remaining notes are on the crystal's structure and ground state.", "In a wide-gap oxide of Ti, V, Nb, Ta, Mo or W, the gap in r²SCAN is typically 0 to 15% below the measured edge of absorption, by our tests."], "caution": "Some of these results are doubtful; see the notes after them.", "values": {"host_band_gap_eV": 5.14, "stable_charges": [2, 1, 0], "further_charges_may_be_stable": true, "transition_levels": [{"charges": "+2/+1", "above_valence_band_eV": 3.56, "below_conduction_band_eV": 1.59}, {"charges": "+1/0", "above_valence_band_eV": 3.97, "below_conduction_band_eV": 1.17}]}, "structure": {"cell": {"a": 13.296, "b": 9.591, "c": 9.686}, "sites": [["Sc", "8d", 0.119, 0.2492, 0.0349], ["Mo", "4c", 0, 0.9753, 0.25], ["Mo", "8d", 0.1447, 0.3968, 0.3804], ["O", "8d", 0.0275, 0.3231, 0.4225], ["O", "8d", 0.0592, 0.13, 0.8749], ["O", "8d", 0.0909, 0.0824, 0.1706], ["O", "8d", 0.1402, 0.4216, 0.9074], ["O", "8d", 0.1709, 0.3638, 0.2049], ["O", "8d", 0.2386, 0.3226, 0.4859]], "relaxed_in": "r²SCAN", "starting_structure": "a calculated one from the Materials Project"}, "ground_state": {"method": "r²SCAN", "program": "our DFT code", "energy_above_hull_meV_per_atom": 0, "magnetic_order": "none"}, "notes_on_the_results": {"notes": ["VASP then ran HSE06 on three of the defect's structures and on the perfect cell, with the atoms held. Those are the states that were stable in r²SCAN or might become so, and the hybrid hasn't tested any other charge. The valence-band top is the perfect cell's highest level, moved by r²SCAN's step from its k-point to the true top, and the gap of 5.1 eV is HSE06's by our DFT code.", "As the Fermi level rises through the gap, the defect's charge goes from +2 to +1, then 0. (+2/+1) lies 3.56 eV above the valence-band top and 1.59 eV below the conduction-band bottom. (+1/0) lies 3.97 eV above the valence-band top and 1.17 eV below the conduction-band bottom. No negative state was found to be stable in the gap.", "Counting from the valence-band top, the study from r²SCAN's energies, in the same gap, has (+2/+1) at 3.51 eV; (+1/0) at 3.98 eV.", "At a charge of +2, one O atom nearby moves 2.6 Å, into the empty site (so that the vacancy is then on that atom's site), and then has 1 Mo at 1.73 Å and 1 Sc at 2.26 Å. At a charge of +1, with one unpaired electron and 64% of the atoms' spin on one Mo, one O atom nearby moves 2.7 Å, into the empty site (so that the vacancy is then on that atom's site), and then has 1 Mo at 1.80 Å and 1 Sc at 2.08 Å. At a charge of 0, its nearest Mo (at first 1.76 Å away) moves about 0.15 Å inwards, and its nearest Sc (at first 2.07 Å away) moves about 0.05 Å inwards.", "At a charge of +1, HSE06 leaves a force of 1.2 eV/Å, net of any in the perfect cell, on an atom, so that state might gain up to some tenths of an eV by relaxing.", "No run was made at a negative charge, since the search stops where PBEsol shows no level of the defect's own for more electrons, so such a state isn't ruled out.", "At a charge of +2 and +1 the vacancy has moved from the site that is named to a neighbouring one, which may be of another kind. Only the nearest neighbours are listed, so longer bonds may be left out."]}, "run_times": {"this_property": ["Our DFT code, r²SCAN single point (68 atoms, 8 k-points): 30 s on 4 vCPUs (Intel Xeon 6975P-C).", "Our DFT code, HSE06 single point with band energies (68 atoms, 4 k-points, bands at 4 k-points): 8.2 min on 32 vCPUs (AMD EPYC).", "Our DFT code, r²SCAN single point with band energies (68 atoms, 3×3×3 k-mesh, bands at 4 k-points): 43 s on 4 vCPUs (AMD EPYC 9R45).", "Our DFT code, r²SCAN DFPT Γ-point phonons, permittivity and Born charges with their ground state (68 atoms, 8 k-points, further k-points of its own for the field's response): 12 s on one H100 GPU.", "pydefect, finite-size charge corrections, 10 runs: 2 to 3 s each on 4 vCPUs, summing to 24 s.", "Its runs, timed or not, include those on the perfect crystal, and the semilocal search for the defect's structures."]}}